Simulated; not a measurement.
{"formula": "Zn2GeSiN4", "space_group": "I-4", "property": "point defect", "of": {"defect": "Yb on Zn's site", "site": ["Zn", "2c", 0, 0.5, 0.25]}, "method": {"name": "r²SCAN supercell at one k-point, searched from several starting structures in PBEsol, corrected for its size, and set against HSE06's band edges", "program": "VASP 6.6.1, with our DFT code for the band edges and the permittivity, and pydefect 0.10.1 for the correction", "known_error": "Levels of a 4f shell weren't checked against measurement, but in r²SCAN Eu's lay 1.1 and 2.9 eV nearer the valence band, in two crystals, than an empirical model of spectra puts them; formation energies were 0.5 eV off for Schottky and Frenkel pairs, nearly all in halides, and a like calculation of neutral oxygen vacancies was 0.8 eV off."}, "notes": ["An electron that might trap itself beside it wasn't sought. Only the nearest neighbours are listed, so longer bonds may be left out.", "The remaining notes are on the crystal's structure and ground state.", "The gap in r²SCAN is typically 20 to 30% too narrow, by our tests."], "caution": "Some of these results are doubtful; see the notes after them.", "structure": {"cell": {"a": 4.496, "c": 8.515}, "sites": [["Zn", "2a", 0, 0, 0], ["Zn", "2c", 0, 0.5, 0.25], ["Ge", "2b", 0, 0, 0.5], ["Si", "2d", 0, 0.5, 0.75], ["N", "8g", 0.2059, 0.2607, 0.6299]], "relaxed_in": "r²SCAN", "starting_structure": "a calculated one from the Open Quantum Materials Database"}, "values": {"stable_charges": null, "transition_levels": null, "formation_energy_with_fermi_level_at_valence_band_top_eV": null, "formation_energy_with_fermi_level_in_mid_gap_eV": null}, "ground_state": {"method": "r²SCAN", "program": "our DFT code", "energy_above_hull_meV_per_atom": 9, "magnetic_order": "none"}, "notes_on_the_results": {"notes": ["Charges from +4 to −2 were calculated, in a supercell of 80 atoms whose images lie 9.6 Å apart. There, at one mean-value k-point, away from Γ, VASP relaxed 19 defect structures with PBEsol, and then, with r²SCAN, the best at each charge that the defect held. A relaxation stops, often at its first step in the second functional, once it is predicted to gain under 4 meV more in the first or 8 meV in the second, and that gain is counted. One that runs out of steps may have up to 50 meV left. The size correction (after Kumagai and Oba) uses a static permittivity of 9.5 to 9.8 by axis. Of two sites it is on the one that is lowest at a charge of 0, by 0.15 eV in PBEsol. Its other charges were started only there, and on another site its levels may differ.", "The band edges are HSE06's, by our DFT code, 4.0 eV apart. Aligned by the mean electrostatic potential, HSE06's valence-band top lies 0.70 eV below r²SCAN's, and its conduction-band bottom 0.25 eV above r²SCAN's, whose gap is 3.05 eV with the supercell's settings. Unless it is said below, a deep level stays put while those edges move, so its depth changes by that edge's shift.", "The defect's levels aren't settled, since at a charge of +3, +2 and +1 a run didn't finish or didn't settle.", "The study goes on without counting those runs of the defect, so none of the numbers below is settled. That leaves no calculated state at a charge of +3 and +2, though one there may be stable. It may lie far lower, so any formation energy below may be far too high, and any charge beyond those that were calculated is a guess. As the Fermi level rises through the gap, the defect's charge goes from +1 to 0. (+1/0) lies 2.29 eV above the valence-band top and 1.72 eV below the conduction-band bottom.", "At a charge of 0, it has 4 N at 2.22 Å, where Zn had 4 N at 2.04 Å. At a charge of +1, with one unpaired electron and 91% of the atoms' spin on one Yb, it has 4 N at 2.17 Å, where Zn had 4 N at 2.04 Å.", "Formation energy, not settled: 1.48 eV with the Fermi level in mid-gap (−0.52 eV at the valence-band top and 1.77 eV at the conduction-band bottom), with chemical potentials, counted from the elements at 0 K, of −2.64 eV for Yb and 0.00 eV for Zn, in equilibrium with elemental Ge, elemental Zn, solid ZnGeN₂ from the Materials Project and solid YbZn₁₃ from the Materials Project. By these energies the crystal can't form from N₂ at 1000 K and 1 bar (−1.03 eV for N), so, of the growths that its competing phases allow, the one that needs the least of that gas is taken, whether or not it is the best. Where the energy is below zero, the defect would form until it had moved the Fermi level. These energies put the crystal 9 meV per atom above its competing phases of other formulas, which is within the functional's error, so it is taken as level with them, which narrows the chemical potentials' range or fixes them.", "At a charge of 0 the defect can capture a hole from the valence-band top, which frees 2.29 eV. Its luminescence isn't settled, since its levels aren't, so these numbers are only for information. The atoms then move, by 0.7 amu^½ Å in mass-weighted distance, and give 0.35 eV to phonons, so the emission peaks at 1.93 eV. Of that relaxation, 0.18 eV is the correction for the cell's size, mostly for the ions' polarisation beyond it. The motion and its forces are only those within the cell. By the forces that set off that motion, the phonons' mean energy is 75 meV, and so the Huang–Rhys factor is 4.7. That makes the band 0.38 eV wide at half its height in the cold, and 0.41 eV at 300 K. The two states' parabolas cross 2.6 eV up, which is the classical barrier to capture without light. Any error in HSE06's gap passes into these energies.", "At a charge of +4, +3, +2 and +1 at least one starting structure didn't settle, or rearranged the whole cell, and is left out. Where Yb has a partly filled d or f shell, its levels are less sure, since r²SCAN misplaces such a shell. Spin–orbit coupling is left out, though it is strong in the f shell of Yb.", "Another form of this crystal is 4 meV per atom lower, so this one may be unstable to a distortion that this supercell can't hold."]}, "run_times": {"this_property": ["Our DFT code, r²SCAN single point (8 atoms, 5×5×5 k-mesh): 5 s on 4 vCPUs (AMD EPYC).", "Our DFT code, HSE06 single point with band energies (8 atoms, 75 k-points, bands at 3 k-points): 25 s on 16 vCPUs (AMD EPYC).", "Our DFT code, r²SCAN single point with band energies (8 atoms, 245 k-points, bands at 4 k-points): 7 s on 4 vCPUs (AMD EPYC).", "Our DFT code, r²SCAN DFPT Γ-point phonons, permittivity and Born charges with their ground state (8 atoms, 5×5×5 k-mesh, further k-points of its own for the field's response): 21 s on 16 vCPUs (Intel Xeon).", "pydefect, finite-size charge corrections, 15 runs: 2 to 3 s each on 4 vCPUs, summing to 34 s.", "Its runs, timed or not, include those on the perfect crystal, and any on an element, but not those behind its hull of competing phases."]}}